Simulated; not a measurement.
{"formula": "Ag4TeS", "space_group": "Imma", "property": "a calculation that gave no result", "of": {"calculation": "the study of a defect", "settings": {"put": "vacancy", "on": "S", "light": true}}, "method": {"name": "the study of a defect, for the crystal as relaxed in r²SCAN", "program": "dft"}, "notes": ["The remaining notes are on the crystal's structure and ground state.", "r²SCAN puts Cu's and Ag's filled d levels too high, so such a compound's gap is typically 0.6 to 1.1 eV too narrow, and can close."], "structure": {"cell": {"a": 6.335, "b": 6.827, "c": 12.325}, "sites": [["Ag", "8f", 0.2357, 0, 0], ["Ag", "8g", 0.25, 0.0371, 0.25], ["Te", "4e", 0, 0.25, 0.6309], ["S", "4e", 0, 0.25, 0.1199]], "relaxed_in": "r²SCAN", "starting_structure": "a calculated one from the Alexandria database"}, "ground_state": {"method": "r²SCAN", "program": "dft", "energy_above_hull_meV_per_atom": 53, "magnetic_order": "none"}, "notes_on_the_results": {"notes": ["The crystal has no gap in HSE06, so its defects have no levels."]}, "run_times": {"this_calculation": ["r²SCAN single point (12 atoms, 32 k-points): 9 s on 4 vCPUs (AMD EPYC).", "HSE06 single point with band energies (12 atoms, 75 k-points, bands at 4 k-points): 3.1 min on 16 vCPUs (AMD EPYC).", "HSE06 single point (12 atoms, 75 k-points): 91 s on 16 vCPUs (AMD EPYC).", "Together these used 74 vCPU-minutes."]}}